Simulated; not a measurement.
{"formula": "Pd4Cu3Ag2", "space_group": "C2/m", "property": "relaxed structure and formation energy", "method": {"name": "r²SCAN", "program": "dft", "known_error": "On alloys and other crystals with few anions or none in our tests, it missed measured formation enthalpies by 0.05 eV per atom and volumes by 1.5% on average. Its competing phases and elements may have used any of our builds. Put on one zero, their energies agreed within 0.13 meV per atom in nine of ten, but about one magnetic run in fifty ended in another state."}, "notes": ["A learned potential took the relaxation's first steps, and DFT finished it. No distortion of lower symmetry was looked for, except any that an order of spins or orbitals brings, so the crystal may be unstable against one.", "The hull is built from a list of measured and predicted phases of these elements, in the same method. Most of those were relaxed by a learned potential and then loosely by DFT, which in a few left the potential's cell as it was.", "In our tests the cohesive energies of 22 transition metals missed by 0.4 eV per atom on average, and a compound carries its elements' errors in proportion.", "The states at the Fermi level are averaged over about 0.1 eV.", "A label such as Pd1 counts that element's sites, in the structure's order.", "The formation energy is relative to fcc Pd (ferromagnetic in r²SCAN, unlike the real metal; the moments lower that metal by about 10 meV per Pd atom), fcc Cu and fcc Ag.", "Our list of phases has no other structure of this formula, so none was compared."], "structure": {"cell": {"a": 8.565, "b": 3.945, "c": 8.095, "beta": 109.24}, "sites": [["Pd", "4i", 0.0181, 0, 0.3432], ["Pd", "4i", 0.3393, 0, 0.1125], ["Cu", "2a", 0, 0, 0], ["Cu", "4i", 0.3436, 0, 0.4426], ["Ag", "4i", 0.3218, 0, 0.7682]], "relaxed_in": "r²SCAN", "before_relaxation": {"source": "a calculated one from the Alexandria database", "space_group": "C2/m", "cell": {"a": 8.69, "b": 4.005, "c": 8.168, "beta": 109.21}, "sites": [["Pd", "4i", 0.0162, 0, 0.3423], ["Pd", "4i", 0.3384, 0, 0.1124], ["Cu", "2a", 0, 0, 0], ["Cu", "4i", 0.3432, 0, 0.4425], ["Ag", "4i", 0.3229, 0, 0.7683]]}}, "values": {"formation_energy_eV_per_atom": -0.051, "energy_above_hull_meV_per_atom": 57, "cohesive_energy_eV_per_atom": 3.81, "band_gap_eV": 0.0, "states_at_fermi_level_per_eV_per_atom": 0.42, "unenhanced_sommerfeld_coefficient_mJ_per_K2_per_mol_of_atoms": 1.0, "density_g_per_cm3": 10.7, "volume_Å3_per_atom": 14.35, "magnetic_order": "none", "dimensions_of_bonding": 3, "is_polar": false, "nearest_neighbours_Å": {"Cu–Cu": 2.53, "Pd–Cu": 2.63, "Cu–Ag": 2.69}, "neighbours": {"Pd1": "6 Cu at 2.63 to 2.75 Å, 3 Pd (1 at 2.66 and 2 at 2.80 Å) and 3 Ag (2 at 2.72 and 1 at 2.75 Å) [cuboctahedron]", "Pd2": "4 Cu (1 at 2.66, 2 at 2.73 and 1 at 2.74 Å), 4 Ag (2 at 2.74 and 2 at 2.76 Å) and 4 Pd (2 at 2.78 and 2 at 2.80 Å) [cuboctahedron]", "Cu1": "8 Pd (6 at 2.73 and 2 at 2.74 Å) and 4 Ag at 2.80 Å [cuboctahedron]", "Cu2": "3 Cu (1 at 2.53 and 2 at 2.88 Å), 6 Pd at 2.63 to 2.75 Å and 3 Ag (2 at 2.69 and 1 at 2.70 Å) [cuboctahedron]", "Ag": "5 Cu (2 at 2.69, 1 at 2.70 and 2 at 2.80 Å) and 7 Pd at 2.72 to 2.76 Å [cuboctahedron]"}, "shortest_distances_of_other_pairs_Å": {"Ag–Ag": 3.94}, "lowest_mixture_of_other_formulas": [{"formula": "PdCu", "space_group": "Pm-3m", "share_of_atoms": 0.667, "formation_energy_eV_per_atom": -0.124, "structure_is_from": "the Materials Project"}, {"formula": "PdAg3", "space_group": "P4/mmm", "share_of_atoms": 0.191, "formation_energy_eV_per_atom": -0.075, "structure_is_by_analogy": true}, {"formula": "Pd4Ag5", "space_group": "C2/m", "share_of_atoms": 0.143, "formation_energy_eV_per_atom": -0.076, "structure_is_from": "Alexandria"}], "energy_above_that_mixture_meV_per_atom": 57}, "notes_on_the_results": {"notes": ["No lower state came from starting with parallel spins."]}, "run_times": {"relaxation_and_ground_state": ["The learned potential PET-MAD, first guess at the structure, which DFT may not use (9 atoms): 15 s on 4 vCPUs (AMD EPYC).", "r²SCAN single point, 4 runs (9 atoms): from 17 s (240 k-points, light settings) to 34 s (240 k-points, spin-polarised, light settings) on 4 vCPUs, summing to 93 s.", "r²SCAN single point (9 atoms, 675 k-points): 9 s on 16 vCPUs (AMD EPYC).", "r²SCAN relaxation, 2 runs (9 atoms, 5 steps): 9 s (300 k-points) and 14 s (675 k-points) on 16 vCPUs (AMD EPYC).", "r²SCAN single point with band energies (9 atoms, 400 k-points, bands at 482 k-points): 12 s on 16 vCPUs (AMD EPYC).", "Together these used 19 vCPU-minutes."]}}